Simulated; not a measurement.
{"title": "First ligand exchange, on β-Si₃N₄(0001) with 6.0 NH₂ and 6.0 NH per nm²: RuCp₂ binds at N–H and loses Cp as CpH", "sort": "first ligand exchange", "process": "Steps of this sort occur in a precursor's half-cycle of atomic layer deposition. These molecules and this surface are one of many combinations that were calculated for comparison, and need not be a working process.", "equation": "N–H* + RuCp₂ → N–Ru(C₅H₅)* + CpH", "notation": "A star marks what is bound to the surface. Cp is cyclopentadienyl.", "surface": "β-Si₃N₄(0001) with 6.0 NH₂ and 6.0 NH per nm²", "molecules": ["RuCp₂, bis(cyclopentadienyl)ruthenium", "CpH, cyclopentadiene"], "series": [{"series": "on several surfaces: RuCp₂ binds at X–H and loses Cp as CpH", "what_changes": "the surface", "here": "β-Si₃N₄(0001) with 6.0 NH₂ and 6.0 NH per nm²"}, {"series": "on β-Si₃N₄(0001) with 6.0 NH₂ and 6.0 NH per nm²: M(C₅H₅)₂ binds at N–H and loses Cp as CpH", "what_changes": "the central atom M", "here": "Ru"}, {"series": "on β-Si₃N₄(0001) with 6.0 NH₂ and 6.0 NH per nm²: RuL₂ binds at N–H and loses L as HL", "what_changes": "the ligand L", "here": "Cp"}], "method": {"slab": "The slab was cut from the bulk crystal, with five atomic planes. Its lowest layers are held at the bulk's places, and their cut bonds are capped with H. Its top was annealed with the learned potential PET-MAD-S 1.6, and r²SCAN+rVV10 then chose among several forms. The cell has r²SCAN+rVV10's own lattice constants. The crystal's own narrow channels run straight through the slab, to its held back. For this record DFT relaxed all but the 60 held atoms of the slab's 159 (Si₄₅N₆₉H₄₅), in a periodic cell of 13.16 by 13.16 Å at 120° (1.50 nm²) that is 27.5 Å high.", "dft": "Plane-wave PAW DFT in our DFT code, with a cutoff of 510 eV (around which the plane waves fade out), the Γ point alone, Gaussian smearing of 0.01 eV and a dipole correction. Each gas is one molecule in a box, at the same cutoff. Structures were converged on r²SCAN+rVV10's own forces, to 0.03 eV/Å unless a doubt says otherwise, by our optimiser, in which a learned potential only chooses the next point. Each energy is then a single point with a search for lower electronic states, magnetic ones included. The values in HSE06-D3(BJ), rev-vdW-DF2, RPBE and ωB97M-V are such single points on r²SCAN+rVV10's structures, and not those methods' own minima or saddles. RPBE has no dispersion term, so can put a state that dispersion binds, as it does a large adsorbed molecule, far too high.", "search": "Paths were searched with the potential PET-MAD (PET-MAD-S 1.6, learned from r²SCAN without spin), with D3(BJ) added. From 18 choices of reacting atoms it relaxed 218 poses with the bonds half made, tried to climb from 32 of them to saddles, and drove the bonds from 20 other starts, and found 35 paths, repeats included. The choices were of these sorts: at an NH₂ bonded to one Si, with that group's own hydrogen; at an NH bonded to two Si, with that group's own hydrogen; at an NH₂ bonded to one Si, with the proton of a neighbour, an NH bonded to two Si; at an NH bonded to two Si, with the proton of a neighbour, an NH₂ bonded to one Si; at an NH bonded to two Si, with that group's own hydrogen, from a start that also touches an NH₂ bonded to one Si; at an NH₂ bonded to one Si, with that group's own hydrogen, from a start that also touches an NH bonded to two Si; at an NH₂ bonded to one Si, with that group's own hydrogen, from a start that also touches an NH₂ bonded to one Si. A second learned potential made 182 further searches for saddles and relaxed 200 poses of the adsorbed gas. The path that is given began as the second potential's proposal. 10 of the lowest paths were then tried in DFT. The record gives one that runs downhill from the gas if there is one, and otherwise the lowest, preferring those without side reactions. Each saddle has a negative curvature in DFT, and was followed down on both sides. A lower path, or another reaction altogether, may exist. Any barrier between the gas and the path's start wasn't searched for in DFT.", "zero_point_terms": "They are harmonic, from the vibrations of 19 atoms at and around the reacting bonds, with all the others held. Each is for r²SCAN+rVV10's own states, and needn't suit a method whose value is between others. None is given for a value whose free molecule isn't wholly among those atoms.", "warnings": "The optimiser's points go through the program's interface for dynamics, which can warn of a trajectory's energy whenever the search jumps to an unrelated structure. A real change of electronic state at a given structure shows against its single point, and is then listed as a doubt."}, "known_errors": ["This sort of step missed our check against measurements. Against 4 measured apparent activation energies, of silanes with silica's OH and of water with Al–CH₃, with zero-point terms added, r²SCAN+rVV10 was off by 0.27 eV on average (31% of their mean size), and too low in 2. On the same structures the error was 0.26 eV (30%) in HSE06-D3(BJ), 0.28 eV (33%) in rev-vdW-DF2, 0.48 eV (56%) in RPBE. Of 5 differences over 0.3 eV between those cases, r²SCAN+rVV10 had the right sign in 3, and was off by 0.45 eV (55%) on average. One reference was measured in supercritical CO₂, and one is our slope through two measured rates. No barrier of a metal precursor, or on a nitride, was checked. As a rough test of energies, one molecule's ligand exchanges in r²SCAN+rVV10 released this share of a whole cycle's measured heat, which includes the film's condensation: 72% for Al₂O₃.", "In 97 random steps of this kind, searched with one potential, a second search with twice the tries found a path more than 0.1 eV lower, or one with no barrier, in 16, where barriers averaged 0.9 eV. Three slower ones hadn't ended, and neither search can find a mechanism that wasn't among its routes.", "On our structures, mostly of non-metals, VASP's single points repeated 133 of r²SCAN+rVV10's barriers to 0.008 eV on average (1% of their mean size), and 159 reaction energies to 0.012 eV (1%). A finer k-mesh moved such values by under 0.01 eV on average (under 1%), and by 0.17 eV at most.", "Energies are electronic ones, extrapolated to no smearing, with no zero-point, thermal or entropy terms and no spin–orbit coupling. They hold for this slab and coverage, and the slab's size wasn't varied for this case."], "doubts": ["Some of these results are doubtful; see the notes after them."], "reacting_bonds": {"site_and_mechanism": "at an NH₂ bonded to one Si, with that group's own hydrogen, from a start that also touches an NH₂ bonded to one Si (as the search began, since a pair that it drew together doesn't meet on the path)", "bonds_to_form": ["H147–C171", "Ru160–N143"], "bonds_to_break": ["N143–H147"], "pairs_that_the_search_drew_together": ["Ru160–N134"], "bonds_free_to_break_or_stay": ["Ru160–C171", "Ru160–C172", "Ru160–C173", "Ru160–C174", "Ru160–C175"]}, "outcome": "Two saddles were found on the path. The path's largest rise is from the path's start to the products apart.", "values": [{"quantity": "barrier", "definition": "The energy of saddle 2 less that of the path's start. It's the path's largest rise from a minimum to a later saddle.", "eV": {"r²SCAN+rVV10": 2.6, "HSE06-D3(BJ)": 2.85, "rev-vdW-DF2": 2.55, "RPBE": 3.31, "ωB97M-V": 3.06}, "agreement": "The slab's 4 methods with dispersion span 0.51 eV, or 20% of r²SCAN+rVV10's value.", "zero_point_term_to_add_eV": {"r²SCAN+rVV10": -0.14}}, {"quantity": "saddle's energy from the gas", "definition": "The energy of saddle 2 less that of the reactants apart. It's negative where the saddle lies below the gas's level.", "eV": {"r²SCAN+rVV10": 2.02, "HSE06-D3(BJ)": 2.21, "rev-vdW-DF2": 2.05, "RPBE": 3.53, "ωB97M-V": 2.43}, "agreement": "The slab's 4 methods with dispersion agree on the sign, and span 0.41 eV, or 20% of r²SCAN+rVV10's value. RPBE, without dispersion, has the same sign as r²SCAN+rVV10."}, {"quantity": "reverse barrier", "definition": "The energy of saddle 2 less that of the path's end. It's the largest such rise on the way back from the path's end.", "eV": {"r²SCAN+rVV10": 0.6, "HSE06-D3(BJ)": 0.62, "rev-vdW-DF2": 0.57, "RPBE": 0.44, "ωB97M-V": 0.76}, "agreement": "The slab's 4 methods with dispersion span 0.19 eV, or 32% of r²SCAN+rVV10's value.", "zero_point_term_to_add_eV": {"r²SCAN+rVV10": -0.15}}, {"quantity": "largest rise", "definition": "Each method's own largest rise from one state to a later one, between the reactants and the products, among the states that it calculated. In r²SCAN+rVV10 it's from the path's start to the products apart.", "eV": {"r²SCAN+rVV10": 3.3, "HSE06-D3(BJ)": 3.34, "rev-vdW-DF2": 3.07, "RPBE": 3.53, "ωB97M-V": 3.45}, "agreement": "The slab's 4 methods with dispersion span 0.38 eV, or 12% of r²SCAN+rVV10's value.", "zero_point_term_to_add_eV": {"r²SCAN+rVV10": -0.12}}, {"quantity": "adsorption energy", "definition": "The energy of the path's start less that of the reactants apart. It's negative where the gas binds, before it reacts. Only places near the reacting sites were searched.", "eV": {"r²SCAN+rVV10": -0.58, "HSE06-D3(BJ)": -0.64, "rev-vdW-DF2": -0.49, "RPBE": 0.22, "ωB97M-V": -0.62}, "agreement": "The slab's 4 methods with dispersion agree on the sign, and span 0.15 eV, or 26% of r²SCAN+rVV10's value. RPBE, without dispersion, has the opposite sign to r²SCAN+rVV10."}, {"quantity": "reaction energy", "definition": "The energy of the products apart less that of the reactants apart. It's negative where the step releases energy. The surface after was relaxed from this path's end, and may not be in its lowest form.", "eV": {"r²SCAN+rVV10": 2.72, "HSE06-D3(BJ)": 2.71, "rev-vdW-DF2": 2.58, "RPBE": 2.67, "ωB97M-V": 2.83}, "agreement": "The slab's 4 methods with dispersion agree on the sign, and span 0.25 eV, or 9% of r²SCAN+rVV10's value. RPBE, without dispersion, has the same sign as r²SCAN+rVV10."}, {"quantity": "reaction energy to the lowest product found", "definition": "The same equation's energy, to the lowest product of a separate search over sites and conformers, which a learned potential proposed and DFT relaxed. No path to that product was calculated. This case's series take this value. Its route or site, before it relaxed: at an NH₂ bonded to one Si, with that group's own hydrogen. In it N134 is bonded to H140, Si86 and Ru160; Ru160 is bonded to N134, C163, C162, C164, C161 and C165.", "eV": {"r²SCAN+rVV10": 2.04, "HSE06-D3(BJ)": 2.05, "rev-vdW-DF2": 1.96, "RPBE": 2.3, "ωB97M-V": 2.13}, "agreement": "The slab's 4 methods with dispersion agree on the sign, and span 0.17 eV, or 8% of r²SCAN+rVV10's value. RPBE, without dispersion, has the same sign as r²SCAN+rVV10."}, {"quantity": "reaction energy before anything leaves", "definition": "The energy of the path's end less that of the reactants apart.", "eV": {"r²SCAN+rVV10": 1.42, "HSE06-D3(BJ)": 1.59, "rev-vdW-DF2": 1.48, "RPBE": 3.09, "ωB97M-V": 1.67}, "agreement": "The slab's 4 methods with dispersion agree on the sign, and span 0.25 eV, or 18% of r²SCAN+rVV10's value. RPBE, without dispersion, has the same sign as r²SCAN+rVV10."}, {"quantity": "desorption energy of what leaves", "definition": "The energy of the products apart less that of the path's end. It includes the surface's relaxation afterwards, and no barrier to it was searched for.", "eV": {"r²SCAN+rVV10": 1.3, "HSE06-D3(BJ)": 1.12, "rev-vdW-DF2": 1.1, "RPBE": -0.42, "ωB97M-V": 1.16}, "agreement": "The slab's 4 methods with dispersion agree on the sign, and span 0.20 eV, or 15% of r²SCAN+rVV10's value. RPBE, without dispersion, has the opposite sign to r²SCAN+rVV10.", "zero_point_term_to_add_eV": {"r²SCAN+rVV10": -0.12}}], "rate_constants": {"about": "log₁₀ of rates in s⁻¹ over one saddle at one site, by harmonic transition-state theory. Each takes its method's energies, and r²SCAN+rVV10's quantum vibrations of the atoms that the zero-point terms cover, with those under 50 cm⁻¹ raised to that. The spread is that of the methods with dispersion. It isn't the whole error, since tunnelling, other paths, anharmonic motion and the other atoms' entropy are left out. None is given where a barrier is too low for the theory, or from a molecule that the method binds by under 3kT. They haven't been checked against measurements, and aren't rates of growth or etching.", "tables": [{"of": "From the path's start over saddle 2. The molecule can desorb instead, so this doesn't rank gases by how readily they react. The products lie above this saddle, so the whole step can be far slower.", "rates": [{"celsius": 100, "log10_per_second": {"r²SCAN+rVV10": -20.7, "HSE06-D3(BJ)": -24.0, "rev-vdW-DF2": -20.0, "RPBE": null, "ωB97M-V": -26.9}, "spread_in_decades": 6.9}, {"celsius": 200, "log10_per_second": {"r²SCAN+rVV10": -13.7, "HSE06-D3(BJ)": -16.3, "rev-vdW-DF2": -13.1, "RPBE": null, "ωB97M-V": -18.5}, "spread_in_decades": 5.4}, {"celsius": 300, "log10_per_second": {"r²SCAN+rVV10": -9.1, "HSE06-D3(BJ)": -11.2, "rev-vdW-DF2": -8.6, "RPBE": null, "ωB97M-V": -13.1}, "spread_in_decades": 4.5}, {"celsius": 400, "log10_per_second": {"r²SCAN+rVV10": -5.8, "HSE06-D3(BJ)": -7.7, "rev-vdW-DF2": -5.4, "RPBE": null, "ωB97M-V": -9.2}, "spread_in_decades": 3.8}]}, {"of": "Backwards from the path's end over saddle 2. The molecule can desorb instead, so this doesn't rank gases by how readily they react.", "rates": [{"celsius": 100, "log10_per_second": {"r²SCAN+rVV10": 6.9, "HSE06-D3(BJ)": 6.7, "rev-vdW-DF2": 7.3, "RPBE": null, "ωB97M-V": 4.8}, "spread_in_decades": 2.5}, {"celsius": 200, "log10_per_second": {"r²SCAN+rVV10": 8.3, "HSE06-D3(BJ)": 8.1, "rev-vdW-DF2": 8.6, "RPBE": null, "ωB97M-V": 6.6}, "spread_in_decades": 2.0}, {"celsius": 300, "log10_per_second": {"r²SCAN+rVV10": 9.2, "HSE06-D3(BJ)": 9.1, "rev-vdW-DF2": 9.5, "RPBE": null, "ωB97M-V": 7.8}, "spread_in_decades": 1.7}, {"celsius": 400, "log10_per_second": {"r²SCAN+rVV10": 9.9, "HSE06-D3(BJ)": 9.7, "rev-vdW-DF2": 10.1, "RPBE": null, "ωB97M-V": 8.7}, "spread_in_decades": 1.4}]}]}, "states": {"about": "All of these are r²SCAN+rVV10's, unless a key names another method. An atom's number is its place in the cell, and a bonded neighbour is any atom within about 1.3 times the sum of the covalent radii, which at a saddle can be a mere contact. Energies count from the surface before the step, with any arriving gas far away. An imaginary wavenumber is from DFT's curvature along a direction that the optimiser's model gave, so its size is a lower limit. Stiff vibrations are the harmonic ones above 1300 cm⁻¹, of the atoms around the reacting bonds alone. A slab's gap and edges are those of the whole thin slab at its k-points, surface states and underside included, so they aren't the material's own. Where a molecule has no bound empty level, its LUMO is a state of its box. The dipole is the whole cell's, and is positive where its positive end is on top.", "in_order": [{"state": "the surface before the step", "is": "a minimum", "lengths_Å": {"N143–H147": 1.01}, "stiff_vibrations_per_cm": [1534, 1539, 3523, 3523, 3624, 3625], "bonded_neighbours_Å": {"N134": "H140 1.01, H137 1.01, Si86 1.73", "N143": "H149 1.01, H147 1.01, Si89 1.73", "H147": "N143 1.01"}, "bader_charges_e": {"N134": -1.57, "N143": -1.57, "H147": 0.36}, "gap_eV": {"r²SCAN+rVV10": 3.73, "HSE06-D3(BJ)": 4.21}, "band_edges_from_the_vacuum_eV": {"r²SCAN+rVV10": {"highest_filled": -4.25, "lowest_empty": -0.52}, "HSE06-D3(BJ)": {"highest_filled": -4.84, "lowest_empty": -0.63}}, "dipole_e_Å": 0.76}, {"state": "the arriving gas", "is": "a molecule of RuC₁₀H₁₀", "lengths_Å": {"Ru160–C171": 2.18, "Ru160–C172": 2.18, "Ru160–C173": 2.18, "Ru160–C174": 2.18, "Ru160–C175": 2.18}, "bonded_neighbours_Å": {"Ru160": "10 C at 2.18 to 2.18", "C171": "H176 1.08, C172 1.43, C175 1.43, Ru160 2.18", "C172": "H177 1.08, C173 1.43, C171 1.43, Ru160 2.18", "C173": "H178 1.08, C172 1.43, C174 1.43, Ru160 2.18", "C174": "H179 1.08, C175 1.43, C173 1.43, Ru160 2.18", "C175": "H180 1.08, C174 1.43, C171 1.43, Ru160 2.18"}, "bader_charges_e": {"Ru160": 0.66, "C171": -0.11, "C172": -0.11, "C173": -0.11, "C174": -0.11, "C175": -0.11}, "homo_lumo_gap_eV": {"r²SCAN+rVV10": 4.28, "HSE06-D3(BJ)": 5.16}}, {"state": "the path's start", "is": "a minimum", "energy_eV": -0.58, "lengths_Å": {"H147–C171": 2.85, "Ru160–N143": 3.69, "N143–H147": 1.01, "Ru160–N134": 5.5, "Ru160–C171": 2.19, "Ru160–C172": 2.17, "Ru160–C173": 2.17, "Ru160–C174": 2.18, "Ru160–C175": 2.19}, "bonded_neighbours_Å": {"N134": "H140 1.01, H137 1.01, Si86 1.73", "N143": "H149 1.01, H147 1.01, Si89 1.72", "H147": "N143 1.01", "Ru160": "10 C at 2.17 to 2.19", "C171": "H176 1.08, C175 1.43, C172 1.43, Ru160 2.19", "C172": "H177 1.08, C171 1.43, C173 1.43, Ru160 2.17", "C173": "H178 1.08, C174 1.43, C172 1.43, Ru160 2.17", "C174": "H179 1.08, C175 1.43, C173 1.43, Ru160 2.18", "C175": "H180 1.08, C171 1.43, C174 1.43, Ru160 2.19"}, "bader_charges_e": {"N134": -1.56, "N143": -1.6, "H147": 0.38, "Ru160": 0.66, "C171": -0.11, "C172": -0.11, "C173": -0.11, "C174": -0.11, "C175": -0.12, "sum over the atoms from the gas": 0.0}, "gap_eV": {"r²SCAN+rVV10": 3.7, "HSE06-D3(BJ)": 4.18}, "dipole_e_Å": 0.78}, {"state": "saddle 1", "is": "a saddle", "energy_eV": 1.06, "lengths_Å": {"H147–C171": 2.13, "Ru160–N143": 2.59, "N143–H147": 1.02, "Ru160–N134": 4.42, "Ru160–C171": 2.99, "Ru160–C172": 2.43, "Ru160–C173": 2.12, "Ru160–C174": 2.3, "Ru160–C175": 2.9}, "angles_deg": {"N143–H147–C171": 141, "Ru160–C171–H147": 62, "H147–N143–Ru160": 87, "C171–Ru160–N143": 64, "C172–Ru160–N143": 85, "C173–Ru160–N143": 115, "C174–Ru160–N143": 100, "C175–Ru160–N143": 72}, "imaginary_wavenumber_per_cm": 50, "bonded_neighbours_Å": {"N134": "H140 1.01, H137 1.01, Si86 1.73", "N143": "H147 1.02, H149 1.02, Si89 1.76", "H147": "N143 1.02", "Ru160": "8 C at 2.08 to 2.43", "C171": "H176 1.08, C175 1.39, C172 1.44", "C172": "H177 1.08, C173 1.42, C171 1.44, Ru160 2.43", "C173": "H178 1.08, C172 1.42, C174 1.43, Ru160 2.12", "C174": "H179 1.08, C173 1.43, C175 1.43, Ru160 2.30", "C175": "H180 1.08, C171 1.39, C174 1.43"}, "bader_charges_e": {"N134": -1.57, "N143": -1.55, "H147": 0.38, "Ru160": 0.72, "C171": -0.09, "C172": -0.13, "C173": -0.11, "C174": -0.14, "C175": -0.08}, "gap_eV": {"r²SCAN+rVV10": 2.5, "HSE06-D3(BJ)": 3.55}, "dipole_e_Å": 0.45}, {"state": "intermediate 1", "is": "a minimum", "energy_eV": 1.01, "lengths_Å": {"H147–C171": 2.07, "Ru160–N143": 2.33, "N143–H147": 1.02, "Ru160–N134": 4.16, "Ru160–C171": 3.34, "Ru160–C172": 2.84, "Ru160–C173": 2.21, "Ru160–C174": 2.32, "Ru160–C175": 3.08}}, {"state": "saddle 2", "is": "a saddle", "energy_eV": 2.02, "lengths_Å": {"H147–C171": 1.26, "Ru160–N143": 2.18, "N143–H147": 1.47, "Ru160–N134": 4.32, "Ru160–C171": 2.94, "Ru160–C172": 2.36, "Ru160–C173": 2.15, "Ru160–C174": 2.44, "Ru160–C175": 2.91}, "angles_deg": {"N143–H147–C171": 146, "Ru160–C171–H147": 64, "H147–N143–Ru160": 90, "C171–Ru160–N143": 59, "C172–Ru160–N143": 78, "C173–Ru160–N143": 111, "C174–Ru160–N143": 103, "C175–Ru160–N143": 75}, "imaginary_wavenumber_per_cm": 851, "bonded_neighbours_Å": {"N134": "H140 1.01, H137 1.01, Si86 1.73", "N143": "H149 1.02, Si89 1.74, Ru160 2.18", "H147": "C171 1.26", "Ru160": "8 C at 2.12 to 2.44, N143 2.18", "C171": "H176 1.09, H147 1.26, C175 1.45, C172 1.49", "C172": "H177 1.08, C173 1.41, C171 1.49, Ru160 2.36", "C173": "H178 1.08, C172 1.41, C174 1.44, Ru160 2.15", "C174": "H179 1.08, C175 1.39, C173 1.44, Ru160 2.44", "C175": "H180 1.08, C174 1.39, C171 1.45"}, "bader_charges_e": {"N134": -1.56, "N143": -1.59, "H147": 0.26, "Ru160": 0.8, "C171": -0.12, "C172": -0.12, "C173": -0.11, "C174": -0.12, "C175": -0.06}, "gap_eV": {"r²SCAN+rVV10": 2.35, "HSE06-D3(BJ)": 3.38}, "dipole_e_Å": 0.83}, {"state": "the path's end", "is": "a minimum", "energy_eV": 1.42, "lengths_Å": {"H147–C171": 1.09, "Ru160–N143": 2.15, "N143–H147": 2.37, "Ru160–N134": 4.72, "Ru160–C171": 2.76, "Ru160–C172": 2.22, "Ru160–C173": 2.13, "Ru160–C174": 2.14, "Ru160–C175": 2.23}, "bonded_neighbours_Å": {"N134": "H137 1.01, H140 1.01, Si86 1.73", "N143": "H149 1.01, Si89 1.70, Ru160 2.15", "H147": "C171 1.09", "Ru160": "9 C at 2.13 to 2.26, N143 2.15", "C171": "H147 1.09, H176 1.10, C172 1.51, C175 1.51", "C172": "H177 1.08, C173 1.42, C171 1.51, Ru160 2.22", "C173": "H178 1.08, C172 1.42, C174 1.43, Ru160 2.13", "C174": "H179 1.08, C175 1.42, C173 1.43, Ru160 2.14", "C175": "H180 1.08, C174 1.42, C171 1.51, Ru160 2.23"}, "bader_charges_e": {"N134": -1.56, "N143": -1.67, "H147": 0.03, "Ru160": 0.9, "C171": 0.1, "C172": -0.1, "C173": -0.11, "C174": -0.11, "C175": -0.11}, "gap_eV": {"r²SCAN+rVV10": 2.45, "HSE06-D3(BJ)": 3.49}, "dipole_e_Å": 1.16}, {"state": "the surface after the step", "is": "a minimum", "lengths_Å": {"Ru160–N143": 1.9, "Ru160–N134": 4.29}, "stiff_vibrations_per_cm": [1527, 3166, 3531, 3634], "bonded_neighbours_Å": {"N134": "H140 1.01, H137 1.01, Si86 1.73", "N143": "H149 1.04, Si89 1.73, Ru160 1.90", "Ru160": "N143 1.90, C163 2.08, C162 2.08, C161 2.15, C164 2.16, C165 2.20"}, "bader_charges_e": {"N134": -1.56, "N143": -1.64, "Ru160": 0.69}, "gap_eV": {"r²SCAN+rVV10": 2.26, "HSE06-D3(BJ)": 3.41}, "band_edges_from_the_vacuum_eV": {"r²SCAN+rVV10": {"highest_filled": -4.28, "lowest_empty": -2.02}, "HSE06-D3(BJ)": {"highest_filled": -4.93, "lowest_empty": -1.52}}, "dipole_e_Å": 0.65}, {"state": "the leaving gas", "is": "a molecule of C₅H₆", "lengths_Å": {"H147–C171": 1.1}, "bonded_neighbours_Å": {"H147": "C171 1.10", "C171": "H176 1.10, H147 1.10, C175 1.50, C172 1.50", "C172": "H177 1.08, C173 1.35, C171 1.50", "C173": "H178 1.08, C172 1.35, C174 1.46", "C174": "H179 1.08, C175 1.35, C173 1.46", "C175": "H180 1.08, C174 1.35, C171 1.50"}, "bader_charges_e": {"H147": 0.03, "C171": 0.02, "C172": -0.05, "C173": -0.04, "C174": -0.04, "C175": -0.05}, "homo_lumo_gap_eV": {"r²SCAN+rVV10": 4.15, "HSE06-D3(BJ)": 5.0}}]}, "structures": {"about": "Positions in Å of the reacting groups and the atoms that hold them, with the vacuum along +z. The slab is periodic in its plane, so two bonded atoms may be printed a cell apart. The minima and saddles are r²SCAN+rVV10's.", "the path's start": "Si86 1.54 9.81 13.02; Si89 3.90 11.63 13.01; N134 2.08 8.98 14.44; H137 1.93 9.51 15.29; H140 1.78 8.02 14.55; N143 4.35 12.56 14.38; H147 3.96 12.31 15.28; H149 5.33 12.80 14.46; Ru160 4.13 12.57 18.07; C161 5.65 11.23 17.26; C162 4.38 10.59 17.16; C163 3.86 10.45 18.49; C164 4.81 11.00 19.40; C165 5.92 11.48 18.64; H166 6.30 11.48 16.43; H167 3.92 10.24 16.25; H168 2.92 9.99 18.75; H169 4.71 11.03 20.47; H170 6.81 11.95 19.04; C171 4.08 14.52 17.07; C172 4.37 14.70 18.46; C173 3.26 14.21 19.21; C174 2.28 13.72 18.29; C175 2.79 13.92 16.97; H176 4.71 14.80 16.24; H177 5.27 15.13 18.87; H178 3.17 14.20 20.29; H179 1.32 13.29 18.54; H180 2.28 13.68 16.05", "saddle 1": "Si86 1.54 9.80 13.02; Si89 3.90 11.59 13.05; N134 2.11 9.00 14.43; H137 2.15 9.59 15.25; H140 1.77 8.07 14.64; N143 4.44 12.29 14.57; H147 4.03 13.19 14.77; H149 5.44 12.47 14.52; Ru160 4.26 11.79 17.10; C161 5.81 10.26 17.17; C162 4.62 9.64 16.67; C163 3.58 9.81 17.63; C164 4.13 10.52 18.75; C165 5.51 10.81 18.46; H166 6.77 10.30 16.67; H167 4.50 9.14 15.72; H168 2.57 9.43 17.55; H169 3.60 10.77 19.66; H170 6.20 11.32 19.11; C171 3.97 14.66 16.32; C172 4.81 14.15 17.37; C173 3.97 13.50 18.32; C174 2.69 13.36 17.71; C175 2.69 14.15 16.52; H176 4.31 15.24 15.47; H177 5.84 14.43 17.53; H178 4.23 13.29 19.36; H179 1.81 12.97 18.20; H180 1.84 14.25 15.87", "saddle 2": "Si86 1.54 9.81 13.01; Si89 3.92 11.58 13.11; N134 2.08 8.97 14.42; H137 2.04 9.55 15.25; H140 1.71 8.04 14.59; N143 4.48 12.31 14.59; H147 4.18 13.71 14.90; H149 5.47 12.51 14.45; Ru160 4.37 11.82 16.72; C161 5.76 10.23 17.02; C162 4.55 9.63 16.53; C163 3.50 9.93 17.43; C164 4.06 10.68 18.52; C165 5.45 10.86 18.27; H166 6.74 10.18 16.57; H167 4.42 9.06 15.62; H168 2.47 9.62 17.35; H169 3.51 11.05 19.38; H170 6.15 11.38 18.89; C171 4.08 14.59 15.79; C172 5.07 14.08 16.78; C173 4.40 13.60 17.92; C174 2.99 13.61 17.62; C175 2.81 14.25 16.40; H176 4.23 15.55 15.32; H177 6.13 14.27 16.73; H178 4.82 13.42 18.90; H179 2.21 13.26 18.27; H180 1.84 14.37 15.94", "the path's end": "Si86 1.53 9.81 13.01; Si89 3.92 11.61 13.13; N134 2.03 8.91 14.40; H137 1.79 9.37 15.26; H140 1.72 7.94 14.41; N143 4.45 12.44 14.52; H147 4.36 14.81 14.64; H149 5.41 12.71 14.37; Ru160 4.26 12.40 16.66; C161 5.41 10.52 17.03; C162 4.19 10.17 16.39; C163 3.09 10.55 17.21; C164 3.64 11.16 18.37; C165 5.06 11.14 18.26; H166 6.41 10.34 16.66; H167 4.08 9.69 15.43; H168 2.04 10.39 17.01; H169 3.07 11.56 19.20; H170 5.76 11.51 19.00; C171 4.30 15.00 15.71; C172 5.39 14.30 16.50; C173 4.91 14.08 17.81; C174 3.48 14.08 17.74; C175 3.14 14.31 16.39; H176 4.30 16.09 15.85; H177 6.44 14.34 16.24; H178 5.50 13.91 18.70; H179 2.80 13.91 18.56; H180 2.11 14.34 16.04"}, "notes_on_the_results": {"doubts": ["This path's product lies 0.7 eV above the lowest that was found in r²SCAN+rVV10, so the rise to it is this path's alone, and the step's may be far lower."]}, "run_times": ["search for the step's paths with the learned potential PET-MAD and D3(BJ) (180 atoms): 11,745 s on 16 vCPUs (AMD EPYC).", "first guesses at the step's saddles with the learned potential PET-MAD and D3(BJ), 2 runs (180 atoms): 590 to 1,235 s each on 16 vCPUs (AMD EPYC, Intel Xeon).", "searches for saddles and their ends with a learned potential, and not DFT, 3 runs (180 atoms): 37 to 631 s each on one shared H100.", "turning groups about their bonds, with no energies: 4 s on 4 vCPUs (AMD EPYC).", "relaxations with a learned potential, and not DFT, 2 runs (169 to 180 atoms): 38 s each on one shared H100.", "checks of the proposed structures with the learned potential PET-MAD and D3(BJ), 2 runs (180 atoms): 167 to 2,775 s each on 8 vCPUs (AMD EPYC).", "r²SCAN+rVV10 relaxation in our DFT code, with the learned potential PET-MAD choosing the steps, 12 runs (159 to 180 atoms): 34 to 741 s each on 16 vCPUs (AMD EPYC, Intel Xeon).", "r²SCAN+rVV10 single point in our DFT code, with a search for lower electronic states, 16 runs (159 to 180 atoms): 48 to 186 s each on 16 vCPUs (AMD EPYC, Intel Xeon).", "r²SCAN+rVV10 relaxation of a molecule in our DFT code, with the learned potential PET-MAD choosing the steps, 3 runs (11 to 21 atoms): 30 to 40 s each on 8 vCPUs (AMD EPYC, Intel Xeon).", "r²SCAN+rVV10 single point of a molecule in our DFT code, with a search for lower electronic states, 3 runs (11 to 21 atoms): 42 to 67 s each on 8 vCPUs (AMD EPYC).", "r²SCAN+rVV10 search for saddles and their ends in our DFT code, with the learned potential PET-MAD choosing the steps, 3 runs (180 atoms): 978 to 4,004 s each on 16 vCPUs (AMD EPYC).", "search for the lowest product with the learned potential PET-MAD and D3(BJ) (180 atoms): 657 s on 16 vCPUs (Intel Xeon).", "rev-vdW-DF2 single point in our DFT code, with a search for lower electronic states, 2 runs (159 to 169 atoms): 31 to 73 s each on 16 vCPUs (AMD EPYC).", "RPBE single point in our DFT code, with a search for lower electronic states, 2 runs (159 to 169 atoms): 21 to 48 s each on 16 vCPUs (AMD EPYC).", "HSE06-D3(BJ) single point in our DFT code, with a search for lower electronic states, 2 runs (159 to 169 atoms): 18 s each on one H200.", "ωB97M-V single point in our DFT code, with a search for lower electronic states, 2 runs (159 to 169 atoms): 23 to 44 s each on one H200.", "rev-vdW-DF2 single point of a molecule in our DFT code, with a search for lower electronic states, 2 runs (11 to 21 atoms): 30 to 38 s each on 8 vCPUs (AMD EPYC).", "RPBE single point of a molecule in our DFT code, with a search for lower electronic states, 2 runs (11 to 21 atoms): 14 to 23 s each on 8 vCPUs (AMD EPYC, Intel Xeon).", "HSE06-D3(BJ) single point of a molecule in our DFT code, with a search for lower electronic states (21 atoms): 10 s on one H200.", "ωB97M-V single point of a molecule in our DFT code, with a search for lower electronic states (21 atoms): 15 s on one H200.", "HSE06-D3(BJ) single point of a molecule in our DFT code, with a search for lower electronic states (11 atoms): 36 s on 8 vCPUs (AMD EPYC).", "ωB97M-V single point of a molecule in our DFT code, with a search for lower electronic states (11 atoms): 102 s on 8 vCPUs (Intel Xeon).", "rev-vdW-DF2 single points on 5 structures in our DFT code, with a search for lower electronic states (180 atoms): 292 s on 16 vCPUs (AMD EPYC).", "RPBE single points on 5 structures in our DFT code, with a search for lower electronic states (180 atoms): 211 s on 16 vCPUs (AMD EPYC).", "HSE06-D3(BJ) single points on 5 structures in our DFT code, with a search for lower electronic states (180 atoms): 83 s on one H200.", "ωB97M-V single points on 5 structures in our DFT code, with a search for lower electronic states (180 atoms): 181 s on one H200.", "r²SCAN+rVV10 force constants by finite differences in our DFT code, 6 runs (159 to 180 atoms): 420 to 1,246 s each on 16 vCPUs (AMD EPYC, Intel Xeon).", "r²SCAN+rVV10 force constants by finite differences in our DFT code, 2 runs (11 to 21 atoms): 272 to 418 s each on 8 vCPUs (AMD EPYC)."]}